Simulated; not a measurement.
{"formula": "La3Mg2Ag", "space_group": "Cmmm", "property": "plasma frequency and Fermi velocity", "method": {"name": "r²SCAN", "program": "The DFT code and BoltzTraP2 26.3.1", "known_error": "In our tests on 28 metals, its plasma frequencies missed the measured ones by 13% in the median and were mostly too high, most of all in the magnets Fe and FeSn, at 1.7 and 2.6 times the measured."}, "notes": ["BoltzTraP2 interpolated the bands from 1313 irreducible k-points. The sums over the Fermi surface are at 300 K, without spin–orbit coupling. The plasma frequency is Drude's, unscreened. All electrons are taken to have one mean free path λ, which isn't calculated. Correlations that make electrons heavier are left out."], "caution": "The crystal's structure or ground state is in some doubt; see the notes after the results.", "values": {"plasma_frequency_eV": 2.78, "rms_fermi_velocity_1e5_m_per_s": 3.52, "resistivity_times_mean_free_path_1e-16_ohm_m2": 25.3, "lowest_plasma_frequency_eV": 2.62, "highest_plasma_frequency_eV": 2.97, "resistivity_times_mean_free_path_along_best_axis_1e-16_ohm_m2": 23.3, "resistivity_times_mean_free_path_along_worst_axis_1e-16_ohm_m2": 27.8}, "structure": {"cell": {"a": 5.555, "b": 16.626, "c": 3.913}, "sites": [["La", "2a", 0, 0, 0], ["La", "4i", 0, 0.3442, 0], ["Mg", "4j", 0, 0.178, 0.5], ["Ag", "2c", 0.5, 0, 0.5]], "relaxed_in": "r²SCAN", "starting_structure": "a calculated one from the Alexandria database"}, "ground_state": {"method": "r²SCAN", "program": "dft", "energy_above_hull_meV_per_atom": 16, "magnetic_order": "none"}, "notes_on_the_results": {"notes": ["The plasma frequency is 2.97 eV along b, 2.72 along c and 2.62 along a, with a root mean square of 2.78. On their own k-mesh, these sums have 0.72 states per eV and atom at the Fermi level.", "The resistivity times λ is 23.3 × 10⁻¹⁶ Ω m² along b, 25.1 along c and 27.8 along a, with a harmonic mean of 25.3.", "The remaining notes are on the crystal's structure and ground state.", "Another structure of this formula, one from Alexandria in space group P4/mmm, lies 5 meV per atom below the crystal."]}, "run_times": {"this_property": ["r²SCAN single point with band energies (6 atoms, 240 k-points, bands at 79 k-points): 15 s on 4 vCPUs (AMD EPYC).", "r²SCAN single point with band energies, 6 runs (6 atoms, 240 k-points): from 9 s (bands at 489 k-points) to 26 s (bands at 204 k-points) on 16 vCPUs, summing to 98 s.", "BoltzTraP2, band interpolation and Boltzmann transport, 4 runs (6 atoms, 7 bands): from 4 s (79 irreducible k-points) to 15 s (1,313 irreducible k-points) on 4 vCPUs (AMD EPYC), summing to 31 s.", "Together these used 29 vCPU-minutes."]}}